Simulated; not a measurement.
{"formula": "Hf4C2TeSe", "space_group": "P-6m2", "property": "Bader charges", "method": {"name": "r²SCAN, with Bader's analysis of the density", "program": "our DFT code", "known_error": "In our tests on over 100 crystals, our DFT code's and VASP's mean charges of an element differed by 0.01 e in the median, and by about 0.3 e at most, in perchlorates, where our DFT code's match a calculation with all the electrons."}, "notes": ["Sites are numbered by element in the order of the structure's list, and are given only where an element's atoms differ by 0.05 e or more.", "A Bader charge is not an oxidation state: in a salt it's usually smaller, and in an alloy it also counts how the atoms share the space.", "Our own script averages the atoms' charges, and gives any maximum of the density on a bond between two like atoms of a non-metal or metalloid to those atoms.", "Electrons between the atoms, as in an electride, count as an atom's unless the density has a maximum there.", "The values leave out spin–orbit coupling."], "values": {"mean_charges_e": {"Hf": 1.76, "C": -2.29, "Te": -1.16, "Se": -1.32}, "charges_of_unlike_sites_e": {"Hf1": 1.82, "Hf2": 1.71}, "mean_basin_volumes_Å3": {"Hf": 13.0, "C": 15.0, "Te": 27.7, "Se": 23.8}}, "structure": {"cell": {"a": 3.478, "c": 12.756}, "sites": [["Hf", "2g", 0, 0, 0.3492], ["Hf", "2h", "1/3", "2/3", 0.1676], ["C", "2i", "2/3", "1/3", 0.2594], ["Te", "1a", 0, 0, 0], ["Se", "1d", "1/3", "2/3", 0.5]], "relaxed_in": "r²SCAN", "starting_structure": "a calculated one from the Open Quantum Materials Database"}, "ground_state": {"method": "r²SCAN", "program": "our DFT code", "energy_above_hull_meV_per_atom": 16, "magnetic_order": "none"}, "run_times": {"this_property": ["Our DFT code, r²SCAN single point with Bader charges (8 atoms, 784 k-points): 42 s on 4 vCPUs (AMD EPYC)."]}}